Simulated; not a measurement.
{"property": "energy of a planar fault", "host": "GaSb", "host_structure": "zinc-blende", "fault": "intrinsic stacking fault on (1 1 1)", "condition": "+2% of biaxial strain", "series": ["The intrinsic stacking fault on (1 1 1) in zinc-blende GaSb, by biaxial strain"], "definition": "The energy is the excess over the perfect crystal, for each unit of the fault's area. The strain lies in the fault's plane, and the crystal is free along the normal.", "method": "r²SCAN, with plane waves and PAW, in a periodic cell of 28 atoms with no vacuum, and one fault in its 49 Å. The stacking defines the structure, so none was searched for. The atoms and the cell relaxed along the normal, keeping the threefold symmetry. The plane waves faded out smoothly about a cutoff of 360 eV, with Gaussian smearing of 0.01 eV, and energies are taken to zero width. It was relaxed on 6×6×1 k-points, and its energy is on 11×11×1. The DFT code's search for lower electronic states ran on each final structure, and included magnetic ones. HSE06, PBEsol and LDA repeated it as single points on r²SCAN's structures, at 300, 300 and 300 eV. The structures were scaled by 0.997 for PBEsol and 0.986 for LDA, which brings the pure host to that functional's own volume. HSE06 took the coarser mesh, and its energies add r²SCAN's change from that to the finer one. TASK gave band edges alone. There is no spin–orbit coupling, and no vibration or temperature. Neighbours are listed out to 3.24 Å, or to 1.22 times the nearest one's distance if that is more.", "known_errors": "Against measured intrinsic, I2 and single Shockley faults in 20 semiconductors, the median error was 10% (6 mJ/m²) in r²SCAN, 11% in HSE06, 18% in PBEsol and 29% in LDA. r²SCAN missed by a factor of 1.7 to 4.6 in ZnO, where it was low, and in GaN, InN, BeO, ZnS and ZnSe, where it was high. Other stackings' energies weren't checked. Cells half as long again moved 14 faults' energies by 1.2 mJ/m² (0.5%) on average, and at most by 9 (2.5%). The effect of strain or of carriers hasn't been checked against measurements.", "doubts": ["Some of these results are doubtful; see the notes after them."], "fault_energy_mJ_per_m2": {"r2SCAN": 61.1, "HSE06": 54.2, "PBEsol": 57.4, "LDA": 60.8}, "agreement": "The methods agree on the sign. They span 6.9, or 12% of their mean size.", "band_edges": {"about": "These are one-electron levels of the repeated cell, with no exciton. Each shift is from the perfect crystal's edge, aligned by the atoms' potentials midway between faults, and a narrowing over the gap means that the bands overlap. r²SCAN looked for the edges at the crystal's valleys and along lines of the plane's zone, and the other functionals took its best k-points, which are in the cell's first two reciprocal vectors. A share is a level's within 4 Å of a fault's middle, where 21% of the atoms lie. A level that the fault binds weakly or repels depends on the faults' spacing, and on the field that their steps of potential leave between them. A shift away from the gap comes from the repetition, and a lone fault has none. Against 12 measured falls of an exciton's energy at stacking faults, HSE06's narrowing had a median error of 23% (0.03 eV). It was within 15% for six of seven faults in 4H-SiC and 78% too large for the (4,1) fault, and 31 to 52% too small in GaN, ZnO and GaAs. Other boundaries' levels weren't checked. Cells half as long again moved five narrowings by 0.02 eV (14%) on average, and more than doubled 3C-SiC's, which is polar.", "HSE06": {"perfect_gap_eV": 0.399, "narrowing_eV": -0.008, "last_filled_level": {"shift_eV": -0.002, "share_near_a_fault": 0.21, "k_in_the_plane": [0.0, 0.0]}, "first_empty_level": {"shift_eV": 0.006, "share_near_a_fault": 0.21, "k_in_the_plane": [0.0, 0.0]}}, "r2SCAN": {"perfect_gap_eV": 0.183, "narrowing_eV": 0.05, "last_filled_level": {"shift_eV": 0.044, "share_near_a_fault": 0.21, "k_in_the_plane": [0.025, 0.0]}, "first_empty_level": {"shift_eV": -0.005, "share_near_a_fault": 0.22, "k_in_the_plane": [0.0, 0.0]}}, "TASK": {"perfect_gap_eV": 0.502, "narrowing_eV": -0.007, "last_filled_level": {"shift_eV": -0.002, "share_near_a_fault": 0.2, "k_in_the_plane": [0.0, 0.0]}, "first_empty_level": {"shift_eV": 0.005, "share_near_a_fault": 0.2, "k_in_the_plane": [0.0, 0.0]}}, "agreement_on_the_narrowing": "A method is within 0.01 of zero, so the sign is unsure. They span 0.058, or 268% of their mean size."}, "rise_in_an_electron's_potential_energy_across_the_fault_towards_the_cation_face_eV": {"r2SCAN": -0.009, "HSE06": -0.009, "PBEsol": -0.008, "LDA": -0.006}, "at_the_fault_r2SCAN": {"energy_for_each_cell_of_the_plane_meV": 64.6, "area_of_that_cell_ang2": 16.94, "on_the_coarser_mesh_mJ_per_m2": 60.3, "expansion_along_the_normal_ang": 0.044, "layers_by_cubic_or_hexagonal_stacking": "cccccchhcccccc", "nearest_inequivalent_atoms": [{"element": "Sb", "height_ang": -3.97, "stacking": "cubic", "neighbours_ang": "1 Ga at 2.659, 3 Ga at 2.694", "bader_charge_e": -0.38}, {"element": "Ga", "height_ang": -3.11, "stacking": "hexagonal", "neighbours_ang": "1 Sb at 2.677, 3 Sb at 2.694", "bader_charge_e": 0.38}, {"element": "Sb", "height_ang": -0.43, "stacking": "hexagonal", "neighbours_ang": "1 Ga at 2.677, 3 Ga at 2.696", "bader_charge_e": -0.39}, {"element": "Ga", "height_ang": 0.43, "stacking": "hexagonal", "neighbours_ang": "1 Sb at 2.676, 3 Sb at 2.696", "bader_charge_e": 0.38}, {"element": "Sb", "height_ang": 3.11, "stacking": "hexagonal", "neighbours_ang": "1 Ga at 2.676, 3 Ga at 2.694", "bader_charge_e": -0.38}, {"element": "Ga", "height_ang": 3.96, "stacking": "cubic", "neighbours_ang": "1 Sb at 2.658, 3 Sb at 2.694", "bader_charge_e": 0.38}]}, "perfect_crystal_r2SCAN": {"space_group": "F-43m (216)", "unstrained_cell_to_which_the_indices_refer": {"a_ang": 6.132, "b_ang": 6.132, "c_ang": 6.132, "alpha": 90.0, "beta": 90.0, "gamma": 90.0}, "bulk_modulus_at_fixed_shape_and_sites_GPa": 54, "unstrained_gap_eV": 0.42, "stress_xx_yy_zz_GPa_tension_positive": [2.3, 2.3, 0.0], "atoms": [{"element": "Sb", "neighbours_ang": "1 Ga at 2.660, 3 Ga at 2.692", "bader_charge_e": -0.38}, {"element": "Ga", "neighbours_ang": "1 Sb at 2.660, 3 Sb at 2.692", "bader_charge_e": 0.38}]}, "structure_r2SCAN": {"space_group": "P3m1 (156)", "cell_ang": [[4.423, 0.0, 0.0], [2.212, 3.83, 0.0], [0.0, 0.0, 49.195]], "atoms_ang": ["Ga 0.000 0.000 -0.023", "Sb 0.000 0.000 2.637", "Ga 4.423 2.554 3.487", "Sb 4.423 2.554 6.147", "Ga 2.212 1.277 6.997", "Sb 2.212 1.277 9.657", "Ga 0.000 0.000 10.507", "Sb 0.000 0.000 13.167", "Ga 4.423 2.554 14.017", "Sb 4.423 2.554 16.677", "Ga 2.212 1.277 17.527", "Sb 2.212 1.277 20.185", "Ga 0.000 0.000 21.042", "Sb 0.000 0.000 23.719", "Ga 2.212 1.277 24.583", "Sb 2.212 1.277 27.259", "Ga 0.000 0.000 28.115", "Sb 0.000 0.000 30.773", "Ga 4.423 2.554 31.623", "Sb 4.423 2.554 34.283", "Ga 2.212 1.277 35.133", "Sb 2.212 1.277 37.793", "Ga 0.000 0.000 38.642", "Sb 0.000 0.000 41.303", "Ga 4.423 2.554 42.152", "Sb 4.423 2.554 44.813", "Ga 2.212 1.277 45.662", "Sb 2.212 1.277 48.322"]}, "notes_on_the_results": {"doubts": ["In HSE06 the DFT code warned of gap_may_close. That is a numerical caution on a cell with little or no gap, and not a finding."]}, "run_times": ["r²SCAN relaxation of the perfect crystal, in the DFT code (2 atoms): 9 s on 8 vCPUs (AMD EPYC).", "r²SCAN relaxation of a fault, with single points of it and of the perfect crystal, in the DFT code (28 atoms): 535 s on 16 vCPUs (Intel Xeon Platinum 8375C).", "HSE06 single points on r²SCAN's structures, in the DFT code (28 atoms): 389 s on 16 vCPUs (Intel Xeon).", "PBEsol search for the perfect crystal's volume, in the DFT code (2 atoms): 5 s on 8 vCPUs (AMD EPYC).", "PBEsol single points on r²SCAN's structures, in the DFT code (28 atoms): 179 s on 16 vCPUs (Intel Xeon).", "LDA search for the perfect crystal's volume, in the DFT code (2 atoms): 4 s on 8 vCPUs (AMD EPYC).", "LDA single points on r²SCAN's structures, in the DFT code (28 atoms): 134 s on 16 vCPUs (Intel Xeon 6975P-C).", "TASK single points on r²SCAN's structures, in the DFT code (28 atoms): 443 s on 16 vCPUs (Intel Xeon)."]}